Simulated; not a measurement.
{"formula": "Y2Rh5InGe2", "space_group": "P4/mbm", "property": "plasma frequency and Fermi velocity", "method": {"name": "r²SCAN", "program": "The DFT code and BoltzTraP2 26.3.1", "known_error": "In our tests on 28 metals, its plasma frequencies missed the measured ones by 13% in the median and were mostly too high, most of all in the magnets Fe and FeSn, at 1.7 and 2.6 times the measured."}, "notes": ["BoltzTraP2 interpolated the bands from 175 irreducible k-points. The sums over the Fermi surface are at 300 K, without spin–orbit coupling. The plasma frequency is Drude's, unscreened. All electrons are taken to have one mean free path λ, which isn't calculated. Correlations that make electrons heavier are left out."], "values": {"plasma_frequency_eV": 3.16, "rms_fermi_velocity_1e5_m_per_s": 5.19, "resistivity_times_mean_free_path_1e-16_ohm_m2": 26.5, "lowest_plasma_frequency_eV": 1.57, "highest_plasma_frequency_eV": 5.0, "resistivity_times_mean_free_path_along_best_axis_1e-16_ohm_m2": 10.9, "resistivity_times_mean_free_path_along_worst_axis_1e-16_ohm_m2": 93.0}, "structure": {"cell": {"a": 9.783, "c": 3.587}, "sites": [["Y", "4g", 0.1748, 0.6748, 0], ["Rh", "2c", 0, 0.5, 0.5], ["Rh", "8j", 0.0688, 0.2134, 0.5], ["In", "2a", 0, 0, 0], ["Ge", "4g", 0.3767, 0.8767, 0]], "relaxed_in": "r²SCAN", "starting_structure": "a calculated one from the Alexandria database"}, "ground_state": {"method": "r²SCAN", "program": "dft", "energy_above_hull_meV_per_atom": 6, "magnetic_order": "none"}, "notes_on_the_results": {"notes": ["The plasma frequency is 1.57 eV in the ab plane and 5.00 along c, with a root mean square of 3.16. On their own k-mesh, these sums have 0.24 states per eV and atom at the Fermi level.", "The resistivity times λ is 93.0 × 10⁻¹⁶ Ω m² in the ab plane and 10.9 along c, with a harmonic mean of 26.5."]}, "run_times": {"this_property": ["r²SCAN single point with band energies, 5 runs (20 atoms, 126 k-points): from 11 s (bands at 36 k-points) to 56 s (bands at 320 k-points) on 16 vCPUs, summing to 3.5 min.", "BoltzTraP2, band interpolation and Boltzmann transport, 3 runs (20 atoms, 12 bands): from 4 s (36 irreducible k-points) to 5 s (175 irreducible k-points) on 4 vCPUs (AMD EPYC), summing to 13 s.", "Together these used 57 vCPU-minutes."]}}